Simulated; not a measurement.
{"material": "amorphous Nb₇₈Ga₁₅Ti₇ oxide", "nominal_atomic_percent": {"Ga": 4.52, "Nb": 23.53, "O": 69.83, "Ti": 2.11}, "how_its_cells_were_made": "The learned potential PET-MAD-S 1.6 cooled 6 melts of about 100 atoms (starting temperature 3200 to 3700 K) at 71 to 81 K/ps, with its pressure corrected to DFT's, to 45% of their starting temperature, and then to 300 K in a few ps. VASP, in r²SCAN+rVV10 without spin, then relaxed each glass's atoms and volume at 0 K. Springs kept the hot anions from pairing. So fast a quench leaves more disorder than a real glass has, and the composition may really crystallise or unmix.", "cell": "Number 2 of 6. One cell's values scatter about the glass's.", "atoms_in_the_cell": {"Ga": 4, "Nb": 24, "O": 70, "Ti": 2}, "structure": {"method": "A learned potential's quench, last relaxed in r²SCAN+rVV10 by our DFT code.", "cubic_cell_side_angstrom": 11.163, "positions_angstrom": {"Ga": [[0.36, 9.23, 5.39], [3.09, 4.06, 10.94], [5.85, 0.9, 5.28], [10.63, 8.65, 0.26]], "Nb": [[5.19, 2.17, 8.72], [1.07, 9.77, 8.7], [9.94, 3.74, 7.93], [4.81, 5.08, 2.4], [10.4, 1.52, 0.73], [3.69, 1.64, 2.52], [5.8, 8.51, 2.23], [2.48, 6.64, 8.83], [1.36, 3.97, 2.61], [0.48, 0.76, 3.54], [4.52, 10.46, 7.68], [2.21, 10.05, 1.22], [8.64, 2.33, 4.73], [8.65, 0.99, 8.87], [10.25, 5.18, 11.13], [5.08, 7.85, 9.8], [6.59, 4.76, 10.79], [3.48, 9.77, 4.24], [5.82, 4.43, 5.86], [8.75, 10.15, 2.94], [2.11, 4.27, 6.0], [8.97, 6.85, 6.28], [8.03, 5.56, 2.98], [0.86, 1.41, 6.83]], "O": [[4.18, 6.77, 8.21], [4.66, 0.54, 3.86], [6.77, 4.88, 1.5], [9.57, 5.57, 7.5], [10.36, 1.61, 7.98], [3.9, 4.7, 5.57], [5.39, 3.69, 7.64], [6.1, 10.34, 6.26], [10.81, 9.7, 9.92], [6.43, 2.74, 5.19], [7.21, 7.36, 2.64], [1.03, 4.54, 4.45], [8.4, 5.04, 10.53], [2.29, 2.29, 3.6], [6.12, 3.07, 10.19], [2.31, 10.96, 3.08], [1.41, 0.52, 5.26], [0.1, 2.45, 2.48], [9.47, 9.14, 1.59], [2.49, 3.1, 1.22], [10.45, 1.68, 4.92], [3.0, 9.48, 8.17], [4.19, 0.47, 9.2], [4.72, 6.88, 2.14], [8.69, 10.82, 7.51], [4.92, 2.93, 2.44], [6.05, 5.13, 3.91], [10.45, 6.96, 10.77], [7.88, 8.19, 7.0], [10.82, 4.29, 9.51], [10.78, 10.23, 3.97], [9.31, 5.7, 1.74], [5.65, 9.22, 8.63], [8.91, 6.18, 4.52], [3.34, 0.75, 0.8], [1.66, 0.69, 8.43], [8.78, 3.26, 6.27], [0.79, 1.71, 10.74], [8.44, 3.64, 3.43], [3.45, 2.72, 9.71], [2.47, 2.51, 6.65], [2.13, 5.28, 10.03], [6.95, 10.12, 2.38], [9.78, 3.18, 0.55], [7.73, 0.6, 4.79], [9.19, 0.63, 10.65], [6.76, 0.98, 8.87], [1.1, 8.61, 1.16], [3.65, 10.4, 5.95], [5.04, 8.75, 4.06], [1.99, 8.73, 4.67], [0.29, 3.38, 6.78], [10.51, 7.82, 5.99], [0.33, 10.26, 7.0], [7.04, 5.63, 6.35], [8.49, 2.91, 8.84], [6.17, 6.29, 9.79], [4.96, 1.21, 6.97], [0.55, 4.98, 1.31], [0.56, 0.1, 1.58], [3.32, 7.74, 10.36], [9.42, 0.75, 2.49], [5.79, 8.53, 0.27], [3.8, 9.4, 1.99], [8.48, 9.23, 4.6], [1.04, 7.89, 8.57], [3.04, 4.94, 2.9], [4.6, 4.86, 0.39], [2.1, 10.39, 10.45], [1.86, 5.58, 7.25]], "Ti": [[7.83, 9.85, 6.22], [2.45, 1.13, 10.22]]}}, "density": {"method": "The volume that VASP's r²SCAN+rVV10 gave after the learned potential's quench.", "known_error": "It was 4% from the measured density (root mean square) in 45 oxide glasses and dense films.", "g_per_cm3": 4.45}, "thermal_conductivity": {"method": "Calculated by the harmonic theory of Allen and Feldman, in r²SCAN+rVV10 without spin, by our plane-wave PAW DFT code. That relaxed the cell's atoms again at its volume, to 0.003 eV/Å, and found its force constants by perturbation theory, at 500 eV and Γ. They were interpolated to 4×4×4 wavevectors, with the long-ranged forces of the Born charges. A mode's diffusivity sums its couplings to the others by the heat flux, and we gave that sum's delta function a Gaussian's standard deviation of 1.1 meV, which is four spacings of the lower half of the modes. The modes have Bose–Einstein statistics, and the structure is frozen at every temperature. Anharmonicity, the long free paths of sound waves, any electrons' heat and a film's interfaces are left out.", "known_error": "It usually reads low, and it failed its check on films. For about 55 bulk oxide glasses at room temperature, it gave a median 0.8 of the measured value, and 0.65 to 1.1 for eight in ten. About a quarter of those were measured as diffusivities, which we multiplied by our own heat capacities. For 19 oxide and nitride films the median was 0.8 too, but that range was 0.5 to 1.6, and it predicted the changes between one laboratory's films no better than assuming none. In–Zn and In–Ga–Zn oxides read 0.45 to 0.75, and no oxide of Hf or Zr could be checked. Other temperatures are nearly unchecked, and the cold values can be much lower still, as Si₃N₄'s was at 100 K.", "at_300_k_w_per_m_k": 0.777, "along_x_y_and_z_at_300_k_w_per_m_k": [0.743, 0.758, 0.829], "by_temperature_w_per_m_k": {"100 K": 0.401, "150 K": 0.548, "200 K": 0.65, "250 K": 0.723, "300 K": 0.777, "400 K": 0.847, "500 K": 0.887, "600 K": 0.912}}, "dielectric_response": {"method": "Perturbation theory in r²SCAN+rVV10 by our DFT code, on a shifted 2×2×2 mesh, with the ions' part from the harmonic modes at Γ. One soft mode can dominate that part in a cell.", "known_error": "These weren't themselves checked against measurements. In 356 oxide cells both constants were a median 2% above those of a method in VASP, whose static constant erred by about 25% against measured oxides. That one was 1.6 to 1.8 times too high for five of nine films with much La or Zr, and only 0.4 to 0.6 of the four highest measured constants, those of Nb₂O₅, SrTa₂O₆, LaLuO₃ and a bismuth borate.", "electronic_dielectric_constant": 4.56, "static_dielectric_constant": 22.5, "mean_born_charges_e": {"Ga": 3.47, "Nb": 6.28, "O": -2.51, "Ti": 5.43}}, "run_times": ["r²SCAN+rVV10 relaxation, perturbation theory with a field and Allen–Feldman sums in our DFT code (100 atoms): 641 s on 16 vCPUs (AMD EPYC)."]}